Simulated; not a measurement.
{"step": "chain-C6* → CCCC* + C2*", "abbreviations": {"chain-C6": "a chain of bare carbon atoms, C6"}, "face": "θ-CuAl₂(001)", "about": "Part of a survey of atoms and small clusters of C, B, Si and P, some with N or O, which a precursor or co-reactant might leave in the thermal atomic layer deposition of CuAl2 on itself. The slab was cut from the crystal at rev-vdW-DF2's lattice (a = 6.044, c = 4.870 Å), and is 7.1 Å thick, with its lowest 55% of atoms held and Al outermost. In rev-vdW-DF2 it had the lowest surface energy of 29 endings of 9 low-index faces that aren't polar, each in its smallest cell, at chemical potentials midway between those of the film's equilibria with its two neighbouring solids. In rev-vdW-DF2's tests of this slab with Cl, CO and an adatom, a finer k-mesh than the energies' moved an energy of adsorption by up to 0.07 eV (5.8%), a wider cell (where the site was the same) by 0.02 eV (1.8%), and more held layers by 0.10 eV (8.0%), where the percentages are of those energies' mean size. The film is taken to be this form of the crystal, though it may grow in another, or be amorphous.", "method": "Plane-wave PAW DFT in our DFT code. rev-vdW-DF2 made the structures and vibrations, from starts that learned potentials proposed, and r²SCAN+rVV10, optB88-vdW and RPBE are single points on those structures. optB88-vdW is close kin to rev-vdW-DF2, so their agreement shows little, and RPBE has no dispersion, so it binds large fragments too weakly. A star marks what is adsorbed. Each fragment is alone in its cell on a clean face, where a film that grows is crowded and rough. Energies are electronic, with no zero-point energy unless they say so. The slab is Al64Cu24, with its lowest 48 atoms held, in a cell of 1.46 nm² by 22.5 Å, with a dipole correction. Its k-mesh is 3×3 for structures and 3×3 for energies, which are extrapolated from a Gaussian smearing of 0.2 eV. Each energy had a search for lower electronic states. rev-vdW-DF2's also tested for a magnet, and the other methods have spin only where it found one. Wavenumbers are with the slab held still, so by the reduced mass the stretch of a bond to one of its atoms is too low, by up to about half where that atom is much the lighter. Reactants and products are each at their lowest found, and apart, from runs that aren't among those timed here. Atoms count as bonded within 1.22 times the sum of their covalent radii plus 0.1 Å, and hollows of different stacking aren't told apart.", "search": "The learned potential PET-MAD began 18 scans and 40 guesses with the bonds half made, and refined the lowest, which it also tried at 24 other places. Another learned potential climbed from 32 copies of the lowest tops. DFT tried 4 of the lowest paths, and a lower one may exist. Moves between sites and conformers are taken to be faster than the step. One calculator jumped between all these structures, which is the likely cause of any warning on its trajectory's energy.", "known_errors": ["Against 15 barriers of small molecules on Ru, Rh, Ir and NiAl, derived from measurements (three are those of functionals that match molecular beams, one of them RPBE), the mean absolute error was 0.41 eV (46% of the mean size) in rev-vdW-DF2, 0.50 (55%) in r²SCAN+rVV10, 0.35 (39%) in optB88-vdW and 0.16 (18%) in RPBE. On average rev-vdW-DF2 put the 7 from the gas 0.56 eV (77%) too low, the 5 splittings on the surface 0.29 eV (31%) too low and the 3 recombinations 0.28 eV (22%) too high. In rev-vdW-DF2, 29 differences between them of over 0.2 eV (0.87 on average) were 58% off, and 86% had the right sign. So rev-vdW-DF2 missed our pass mark (0.2 eV and 25%, with differences under 50% off and 85% right in sign). RPBE met it. Trends between faces are barely tested. No measured case had a halogen, a precursor or a large ligand, or was on Mo or a silicide.", "No measured case had B, Si, P, a bare cluster or a C–C scission, and the error in an energy of formation grows with each atom.", "A random 162 steps were searched again on PET-MAD alone, about three times as hard and from another seed. In rev-vdW-DF2 its top was over 0.1 eV lower (about 14% of a typical barrier) in 24, and that much higher in 11. Only 10 of the lower ones were converged saddles that lead to the products, and those were at most 0.5 eV lower.", "As a test of the program alone, VASP made r²SCAN+rVV10 single points on the same structures for 1099 steps of smaller fragments without spin. Its barriers differed from our DFT code's by a mean 0.004 eV (0.6% of their mean size), and by at most 0.03."], "outcome": "The top is a saddle that was converged on DFT's forces, with a negative curvature along its mode. DFT relaxations from its two sides gave the structures before and after it. Those could stop at 0.05 eV/Å, so either may be a shelf and no true minimum.", "top_above_the_reactants_eV": {"rev-vdW-DF2": 1.51, "r²SCAN+rVV10": 1.48, "optB88-vdW": 1.46, "RPBE": 1.72, "range": "0.26 eV, 17% of their mean size (0.05 eV without RPBE)"}, "reaction_energy_eV": {"rev-vdW-DF2": 0.26, "r²SCAN+rVV10": 0.27, "optB88-vdW": 0.2, "RPBE": 0.43, "range": "0.23 eV, 79% of their mean size (0.07 eV without RPBE)", "signs": "agree"}, "rates": {"about": "By transition-state theory, at kT/h over the highest in free energy of the top and the two sides, with no tunnelling, diffusion or count of equivalent paths. Where two fragments meet, a constant is per site, and is to be multiplied by both coverages. The adsorbate's atoms vibrate harmonically on a rigid slab, with imaginary modes and those under 50 cm⁻¹ raised to that, which understates the entropy of what is loosely bound.", "°C": [200, 300, 400], "forward": {"rev-vdW-DF2_zero_point_change_to_the_top_eV": -0.07, "rev-vdW-DF2_prefactor_over_the_top_at_300_°C_per_s": "4.3e+12", "log10_rate_constant_per_s": {"rev-vdW-DF2": [-2.7, 0.0, 1.9], "r²SCAN+rVV10": [-2.4, 0.3, 2.1], "optB88-vdW": [-2.1, 0.5, 2.3], "RPBE": [-5.0, -1.9, 0.3], "range": [2.9, 2.4, 2.0], "range_without_RPBE": [0.6, 0.5, 0.4]}}, "backward": {"rev-vdW-DF2_zero_point_change_to_the_top_eV": -0.04, "rev-vdW-DF2_prefactor_over_the_top_at_300_°C_per_s": "2.3e+13", "log10_rate_constant_per_s": {"rev-vdW-DF2": [0.5, 2.8, 4.4], "r²SCAN+rVV10": [0.8, 3.1, 4.7], "optB88-vdW": [0.4, 2.7, 4.4], "RPBE": [0.0, 2.4, 4.0], "range": [0.8, 0.7, 0.7], "range_without_RPBE": [0.4, 0.4, 0.3]}}}, "in_rev-vdW-DF2": {"apart": {"chain-C6*": "C to 3 Al (×2); C to 1 Al (×2)", "C2*": "C to 2 Al and 1 Cu (×2)", "CCCC*": "C to 2 Al; C to 1 Al (×2); C to 3 Al"}, "along_the_path": {"before": {"eV_against_the_top_on_the_structures_mesh": -0.58, "parting_C2–C3_Å": 1.48, "bonded": "C to 2 Al (×2); C to 2 Al and 1 Cu; C to 1 Al (×2); C to 3 Al"}, "top": {"eV_against_the_top_on_the_structures_mesh": 0.0, "parting_C2–C3_Å": 2.09, "bonded": "C to 2 Al (×2); C to 2 Al and 1 Cu; C to 1 Al (×2); C to 3 Al"}, "after": {"eV_against_the_top_on_the_structures_mesh": -0.49, "parting_C2–C3_Å": 3.09, "bonded": "C to 2 Al; C to 3 Al (×2); C to 2 Al and 1 Cu; C to 1 Al (×2)"}}, "at_the_top": {"bonds_to_the_slab_Å": {"C1–Al(s)": [1.99, 2.01], "C2–Al(s)": [1.98, 2.3], "C3–Al(s)": [1.96, 2.23], "C3–Cu(s)": [2.15], "C4–Al(s)": [2.34], "C5–Al(s)": [2.14], "C6–Al(s)": [2.01, 2.05, 2.11]}, "own_bonds_Å": {"C1–C2": 1.31, "C3–C4": 1.38, "C4–C5": 1.29, "C5–C6": 1.38}, "bader_charge_e": -5.26, "bader_charges_e": {"C1": -1.18, "C2": -0.76, "C3": -0.99, "C4": -0.39, "C5": -0.43, "C6": -1.51}, "work_function_eV": {"clean": 4.06, "with_it": 4.36}, "d_band_centre_of_the_bonded_atoms_when_clean_eV": -3.8, "largest_move_of_a_slab_atom_Å": 0.78, "wavenumbers_cm-1": "332i 162 211 235 276 313 337 360 387 415 426 448 488 613 938 1319 1498 1749", "structure_Å": "C1 0.00 0.00 1.38; C2 0.63 -1.15 1.35; C3 -0.70 -2.74 1.04; C4 -0.53 -3.99 1.58; C5 -0.16 -5.22 1.68; C6 0.08 -6.51 1.27; Al(s) -1.55 -1.02 0.61; Al(s) 1.01 1.32 0.29; Al(s) 2.02 -1.98 0.21; Cu(s) -0.11 -3.02 -1.01; Al(s) -2.34 -3.91 0.09; Al(s) 0.84 -5.21 -0.22; Al(s) -1.42 -7.33 0.22; Al(s) 1.45 -7.82 0.47"}}, "notes_on_the_results": {"doubts": ["The top moves an atom of the slab by 0.78 Å, so it doesn't simply lie on the face as that was cut."]}, "run_times": ["a search for a fragment's poses with the learned potential PET-MAD (94 atoms): 615 s on 16 vCPUs (AMD EPYC).", "a search for a step's saddles with the learned potential PET-MAD (94 atoms): 491 s on 16 vCPUs (AMD EPYC).", "rev-vdW-DF2 search for a saddle and its ends in our DFT code, with the learned potential PET-MAD choosing the steps, 2 runs (94 atoms): 435 to 989 s each on 16 vCPUs (AMD EPYC).", "rev-vdW-DF2 relaxation of a slab in our DFT code (88 atoms): 45 s on 16 vCPUs (AMD EPYC).", "rev-vdW-DF2 single point on a slab in our DFT code, with a search for lower electronic states, 3 runs (88 to 94 atoms): 23 to 464 s each on 16 vCPUs (AMD EPYC, Intel Xeon).", "r²SCAN+rVV10 single point on a slab in our DFT code, with a search for lower electronic states, 2 runs (88 to 94 atoms): 96 to 290 s each on 16 vCPUs (AMD EPYC, Intel Xeon).", "optB88-vdW single point on a slab in our DFT code, with a search for lower electronic states, 2 runs (88 to 94 atoms): 29 to 82 s each on 16 vCPUs (AMD EPYC, Intel Xeon).", "RPBE single point on a slab in our DFT code, with a search for lower electronic states, 2 runs (88 to 94 atoms): 28 to 52 s each on 16 vCPUs (AMD EPYC, Intel Xeon).", "searches for saddles and their ends with a learned potential, and not DFT (94 atoms): 19 s on one shared H100.", "rev-vdW-DF2 force constants of an adsorbate by finite differences in our DFT code (94 atoms): 1,801 s on 16 vCPUs (Intel Xeon)."]}